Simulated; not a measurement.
{"formula": "RbH2SeI", "space_group": "Pmma", "property": "effective masses", "method": {"name": "r²SCAN+rVV10 without spin–orbit coupling or phonons, as the bare bands' conductivity masses, averaged over each edge's carriers at 300 K", "program": "The DFT code and BoltzTraP2 26.3.1", "known_error": "In our tests against HSE06 with spin–orbit coupling, r²SCAN's mean masses were 8% off for the electrons of 12 semiconductors and 13% off for the holes of nine, which were mostly too light."}, "notes": ["The layers lie in the ab plane.", "A carrier's mass is the harmonic mean over directions.", "The distance to the next band is the least at one k-point, among the states within 0.1 eV of the edge.", "Spin–orbit coupling on its heavy atoms can change the masses markedly.", "The remaining notes are on the crystal's structure and ground state.", "The gap in r²SCAN+rVV10 is typically 20 to 30% too narrow, by our tests.", "With spin–orbit coupling a gap in r²SCAN+rVV10 is usually too narrow, so it needn't be nearer the real one than the gap without."], "caution": "The crystal's structure or ground state is in some doubt; see the notes after the results.", "values": {"electron_mass_mₑ": 0.41, "electron_masses_by_direction_mₑ": {"along c": 0.36, "along a": 0.42, "along b": 0.46}, "electron_mass_within_layers_mₑ": 0.44, "electron_density_of_states_mass_mₑ": 0.39, "effective_density_of_conduction_states_at_300_K_per_cm3": 6.2e+18, "conduction_bottom_at": "Γ", "distance_to_the_next_conduction_band_eV": 0.48, "hole_mass_mₑ": 1.2, "hole_masses_by_direction_mₑ": {"along c": 0.89, "along b": 1.1, "along a": 2.7}, "hole_mass_within_layers_mₑ": 1.6, "hole_density_of_states_mass_mₑ": 2.3, "effective_density_of_valence_states_at_300_K_per_cm3": 8.9e+19, "valence_top_at": "Γ", "distance_to_the_next_valence_band_eV": 0.0}, "structure": {"cell": {"a": 9.832, "b": 5.41, "c": 5.874}, "sites": [["Rb", "2a", 0, 0, 0], ["H", "4k", 0.25, 0.1976, 0.3616], ["Se", "2e", 0.25, 0, 0.5369], ["I", "2f", 0.25, 0.5, -0.0125]], "relaxed_in": "r²SCAN+rVV10", "starting_structure": "a calculated one, made by putting other elements into a structure from the Materials Project or the Crystallography Open Database and relaxing it with the learned potential PET-OMat"}, "ground_state": {"method": "r²SCAN+rVV10", "program": "dft", "energy_above_hull_meV_per_atom": 35, "magnetic_order": "none"}, "notes_on_the_results": {"notes": ["The remaining notes are on the crystal's structure and ground state.", "The crystal's relaxation moved far from the starting structure."]}, "run_times": {"this_property": ["r²SCAN+rVV10 single point with band energies (10 atoms, 36 k-points, bands at 42 k-points): 26 s on 4 vCPUs (Intel Xeon).", "r²SCAN+rVV10 single point with band energies, 5 runs (10 atoms, 36 k-points): from 7 s (bands at 74 k-points) to 10 s (bands at 320 k-points) on 16 vCPUs, summing to 43 s.", "BoltzTraP2, band interpolation and Boltzmann transport (10 atoms, 7 bands, 571 irreducible k-points): 15 s on 4 vCPUs (AMD EPYC).", "Together these used 14 vCPU-minutes."]}}